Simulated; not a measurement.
{"formula": "Al4B6O15", "space_group": "R3", "property": "point defect", "of": {"defect": "O vacancy", "site": ["O", "9b", 0.0702, 0.6844, 0.2594]}, "method": {"name": "r²SCAN supercell at one k-point, searched from several starting structures in PBEsol, corrected for its size, and set against HSE06's band edges", "program": "VASP 6.6.1, with our DFT code for the band edges and the permittivity, and pydefect 0.10.1 for the correction", "known_error": "Seven anion vacancies' levels were 0.6 eV from measured ones on average; formation energies were 0.5 eV off for Schottky and Frenkel pairs, nearly all in halides, and a like calculation of neutral oxygen vacancies was 0.8 eV off."}, "notes": ["The remaining notes are on the crystal's structure and ground state.", "The gap in r²SCAN is typically 20 to 30% too narrow, by our tests."], "caution": "Some of these results are doubtful; see the notes after them.", "structure": {"cell": {"a": 11.44, "c": 6.48}, "sites": [["Al", "3a", 0, 0, 0], ["Al", "9b", 0.0243, 0.7675, 0.0578], ["B", "9b", 0.185, 0.0422, 0.3136], ["B", "9b", 0.1968, 0.1356, 0.6579], ["O", "9b", 0.0578, 0.155, 0.1805], ["O", "9b", 0.0702, 0.6844, 0.2594], ["O", "9b", 0.1549, 0.1176, 0.8594], ["O", "9b", 0.1622, 0.0274, 0.5254], ["O", "9b", 0.1748, 0.7979, 0.8999]], "relaxed_in": "r²SCAN", "starting_structure": "a calculated one from the Materials Project"}, "values": {"host_band_gap_eV": 7.76, "stable_charges": [2, 1, 0, -2], "further_charges_may_be_stable": true, "transition_levels": [{"charges": "+2/+1", "above_valence_band_eV": 3.33, "below_conduction_band_eV": 4.43}, {"charges": "+1/0", "above_valence_band_eV": 3.41, "below_conduction_band_eV": 4.35}, {"charges": "0/-2", "above_valence_band_eV": 6.98, "below_conduction_band_eV": 0.78}], "formation_energy_with_fermi_level_at_valence_band_top_eV": {"+2": -4.18, "+1": -0.85, "0": 2.56, "-1": 9.57, "-2": 16.52}, "formation_energy_with_fermi_level_in_mid_gap_eV": 2.56, "growth_for_these_energies": {"favours_the_defect": "most", "chemical_potentials_from_elements_at_0_K_eV": {"O": -4.16}, "in_equilibrium_with": ["solid B₆O from the Materials Project", "solid Al₈O₅(BO₄)(BO₃)₃"]}, "opposite_growth": {"chemical_potentials_from_elements_at_0_K_eV": {"O": -1.1}, "in_equilibrium_with": ["O₂ gas at 1000 K and 1 bar"], "adds_to_formation_energy_eV": 3.06}, "unpaired_electrons": {"+2": 0, "+1": 1, "0": 0, "-2": 0}, "capture_of_a_carrier": {"charge_before": 1, "captures": "electron", "zero_phonon_line_eV": 4.35, "relaxation_energy_eV": 2.09, "mean_phonon_energy_meV": 91, "huang_rhys_factor": 22.9, "classical_barrier_to_nonradiative_capture_eV": 0.61, "emission_peak_if_radiative_eV": 2.26, "emission_width_at_300_K_eV": 1.06}}, "ground_state": {"method": "r²SCAN", "program": "our DFT code", "energy_above_hull_meV_per_atom": 0, "magnetic_order": "none"}, "notes_on_the_results": {"notes": ["Charges from +2 to −4 were calculated, in a supercell of 100 atoms whose images lie 10.9 Å apart. There, at one mean-value k-point, away from Γ, VASP relaxed 17 defect structures with PBEsol, and then, with r²SCAN, the best at each charge that the defect held. A relaxation stops, often at its first step in the second functional, once it is predicted to gain under 4 meV more in the first or 8 meV in the second, and that gain is counted. One that runs out of steps may have up to 50 meV left. The size correction (after Kumagai and Oba) uses a static permittivity of 5.2 to 6.0 by axis. Of three sites it is on the one that is lowest at a charge of +2, by 0.31 and 1.08 eV in PBEsol. Its other charges were started only there, and on another site its levels may differ. Of the five sites that O has, only three were calculated.", "Aligned by the mean electrostatic potential, HSE06's valence-band top lies 0.90 eV below r²SCAN's, and its conduction-band bottom 0.27 eV above r²SCAN's, whose gap is 6.59 eV with the supercell's settings. Unless it is said below, a deep level stays put while those edges move, so its depth changes by that edge's shift.", "The level (0/−2) takes more than one electron at once, but there the charge −1 lies 0.03 eV higher, so near that a negative U isn't shown.", "At a charge of +2, one B atom nearby moves 1.0 Å away from the site, and then has 3 O at 1.33 to 1.55 Å. At a charge of +1, with one unpaired electron and 56% of the atoms' spin on one B, its nearest B (at first 1.35 Å away) moves about 0.1 Å outwards. At a charge of 0, its nearest B (at first 1.35 Å away) moves about 0.2 Å inwards. At a charge of −2, one B atom nearby moves 1.0 Å, and then has 2 O at 1.49 to 1.56 Å, while one other B atom moves 0.7 Å towards the site. At a charge of −4, its nearest B (at first 1.35 Å away) moves about 0.25 Å inwards.", "At a charge of +1 the defect can capture an electron from the conduction-band bottom, which frees 4.35 eV. The atoms then move, by 2.4 amu^½ Å in mass-weighted distance, and give 2.09 eV to phonons, so the emission peaks at 2.26 eV. Of that relaxation, 0.40 eV is the correction for the cell's size, mostly for the ions' polarisation beyond it. The motion and its forces are only those within the cell. By the forces that set off that motion, the phonons' mean energy is 91 meV, and so the Huang–Rhys factor is 23. That makes the band 1.03 eV wide at half its height in the cold, and 1.06 eV at 300 K. The two states' parabolas cross 0.61 eV up, which is the classical barrier to capture without light. Any error in HSE06's gap passes into these energies. Stiff modes rule the phonons' mean energy, so the Huang–Rhys factor is a lower bound. The electron is taken from its band's edge, though by this method it first traps itself in this crystal, by 1.02 eV, which would lower the zero-phonon line by as much. In our tests in GaN, this method's emission peaks were 0.15 to 0.9 eV too low.", "At a charge of −4 the defect has more electrons than its kind usually holds. The extra electrons may be trapped on the host's atoms beside it, and no run shows whether they would be lower if trapped far away.", "At a charge of −4, but for the move of the conduction-band bottom to HSE06's, electrons are bound hardly more deeply than in the perfect crystal, if at all, and may lie on the host. So that charge isn't counted. Whether a charge more negative than −2 is stable isn't known, since that turns on an energy that this method can't give.", "These numbers aren't settled, and are only for information. With the Fermi level at the valence-band top, the formation energy came out at 24.29 eV at a charge of −3 and 31.95 eV at −4. Counted from the valence-band top, the runs put the level (−2/−4) at 7.72 eV.", "O₂ is taken as no richer than at 1000 K and 1 bar, and all else is at 0 K. With the Fermi level less than 2.09 eV above the valence-band top its energy is below zero, so it would form until it had pushed the Fermi level back.", "By this method, the last electron at a charge of −2 is bound hardly more deeply, if at all, than one that traps itself in the perfect crystal, which gains 1.02 eV with its self-interaction avoided. So it may belong or pass to the host, and that charge may not be stable. The charge +1 is stable by only 0.04 eV, which is within this method's error, so it may not be stable at all. Only the nearest neighbours are listed, so longer bonds may be left out. HSE06 often makes so wide a gap too narrow, by a few tenths of an eV or, in the widest, by over 2 eV, so levels may lie further from one edge or both than is given, and one just inside the true gap may be missed. The edges' error also passes into the formation energies of charged states, and of those with a shallow or localised carrier."]}, "run_times": {"this_property": ["Our DFT code, r²SCAN single point (25 atoms, 54 k-points): 15 s on 4 vCPUs (AMD EPYC).", "Our DFT code, HSE06 single point (25 atoms, 3×3×3 k-mesh): 25 s on 16 vCPUs (AMD EPYC).", "Our DFT code, r²SCAN single point with band energies (25 atoms, 80 k-points, bands at 4 k-points): 16 s on 4 vCPUs (AMD EPYC).", "Our DFT code, r²SCAN DFPT Γ-point phonons, permittivity and Born charges with their ground state (25 atoms, 54 k-points, further k-points of its own for the field's response): 46 s on 16 vCPUs (AMD EPYC).", "pydefect, finite-size charge corrections, 21 runs: 2 to 3 s each on 4 vCPUs, summing to 60 s.", "Its runs, timed or not, include those on the perfect crystal, and any on an element, but not those behind its hull of competing phases."]}}